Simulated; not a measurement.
{"formula": "In4Sn3O12", "space_group": "P1", "property": "point defect", "of": {"defect": "interstitial Sn"}, "method": {"name": "HSE06 supercell at one k-point, with the atoms held where r²SCAN left them after a search in PBEsol, and corrected for its size", "program": "VASP 6.6.1, with our DFT code for the band gap and the permittivities, and pydefect 0.10.1 for the correction", "known_error": "This sort of defect wasn't checked systematically, but donors' levels deeper than 0.1 eV were 0.3 eV from measured ones on average, and anion vacancies' 0.5 eV."}, "notes": ["Charges from +4 to 0 were calculated, in a supercell of 76 atoms whose images lie 9.5 Å apart. There, at one mean-value k-point, away from Γ, VASP relaxed 18 defect structures with PBEsol, and then, with r²SCAN, the best at each charge that the defect held. A relaxation stops, often at its first step in the second functional, once it is predicted to gain under 4 meV more in the first or 8 meV in the second, and that gain is counted. One that runs out of steps may have up to 50 meV left. The size correction (after Kumagai and Oba) uses a static permittivity of 15.9 to 19.7 by axis.", "Only its likeliest places were calculated, so a lower one may have been missed. Only the nearest neighbours are listed, so longer bonds may be left out.", "The remaining notes are on the crystal's structure and ground state.", "The gap of an oxide of Zn, Cd, In or tetravalent Sn in r²SCAN is often half the real one."], "caution": "Some of these results are doubtful; see the notes after them.", "structure": {"cell": {"a": 6.184, "b": 6.242, "c": 6.273, "alpha": 99.47, "beta": 99.46, "gamma": 99.46}, "sites": [["In", "1a", 0, 0, 0], ["In", "1a", 0.0924, 0.5525, 0.2547], ["In", "1a", 0.5343, 0.2897, 0.18], ["In", "1a", 0.7058, 0.8153, 0.4666], ["Sn", "1a", 0.2558, 0.0831, 0.5444], ["Sn", "1a", 0.3968, 0.6902, 0.8627], ["Sn", "1a", 0.7922, 0.3746, 0.7243], ["O", "1a", 0.0781, 0.5859, 0.9063], ["O", "1a", 0.2159, 0.2647, 0.294], ["O", "1a", 0.3022, 0.7595, 0.5544], ["O", "1a", 0.3403, 0.0032, 0.9568], ["O", "1a", 0.4521, 0.373, 0.7511], ["O", "1a", 0.478, 0.6252, 0.1739], ["O", "1a", 0.574, 0.105, 0.4609], ["O", "1a", 0.7147, 0.7684, 0.8058], ["O", "1a", 0.8106, 0.2736, 0.0248], ["O", "1a", 0.8144, 0.4975, 0.4479], ["O", "1a", 0.9856, 0.1179, 0.6822], ["O", "1a", 0.9841, 0.8667, 0.2874]], "relaxed_in": "r²SCAN", "starting_structure": "a calculated one from the Materials Project"}, "values": {"host_band_gap_eV": 2.75, "stable_charges": [4, 3, 2, 1, 0], "further_charges_may_be_stable": true, "transition_levels": [{"charges": "+4/+3", "above_valence_band_eV": 2.6, "below_conduction_band_eV": 0.14, "kind": "shallow donor"}, {"charges": "+3/+2", "above_valence_band_eV": 2.67, "below_conduction_band_eV": 0.08, "kind": "shallow donor"}, {"charges": "+2/+1", "above_valence_band_eV": 2.71, "below_conduction_band_eV": 0.04, "kind": "shallow donor"}, {"charges": "+1/0", "above_valence_band_eV": 2.75, "below_conduction_band_eV": 0.0, "kind": "shallow donor"}]}, "ground_state": {"method": "r²SCAN", "program": "our DFT code", "energy_above_hull_meV_per_atom": 40, "magnetic_order": "none"}, "notes_on_the_results": {"notes": ["VASP then ran HSE06 on two of the defect's structures and on the perfect cell, with the atoms held. Those are the states that were stable in r²SCAN or might become so, and the hybrid hasn't tested any other charge. The valence-band top is the perfect cell's highest level, moved by r²SCAN's step from its k-point to the true top, and the gap of 2.7 eV is HSE06's by our DFT code. These values leave out spin–orbit coupling, which hardly changes the ground state's gap.", "As the Fermi level rises through the gap, the defect's charge goes from +4 to +3, then +2, then +1, then 0. (+4/+3) is shallow: no deeper state of its electron was found, and a hydrogen-like model with a calculated band mass of 0.2 free-electron masses binds it by roughly 0.14 eV. (+3/+2) is shallow: no deeper state of its electron was found, and a hydrogen-like model with a calculated band mass of 0.2 free-electron masses binds it by roughly 0.079 eV. (+2/+1) is shallow: no deeper state of its electron was found, and a hydrogen-like model with a calculated band mass of 0.2 free-electron masses binds it by roughly 0.035 eV. (+1/0) is shallow: no deeper state of its electron was found, and a hydrogen-like model with a calculated band mass of 0.2 free-electron masses binds it by under 0.01 eV. No negative state was found to be stable in the gap.", "Counting from the valence-band top, the study from r²SCAN's energies, in the same gap, has (+4/+3) shallow, about 0.14 eV from the conduction-band bottom by a hydrogen-like model; (+3/+2) shallow, about 0.079 eV from the conduction-band bottom by a hydrogen-like model; (+2/+1) shallow, about 0.035 eV from the conduction-band bottom by a hydrogen-like model; (+1/0) shallow, under 0.01 eV from the conduction-band bottom by a hydrogen-like model.", "At a charge of +4, it has 6 O at 2.03 to 2.10 Å.", "No run was made at a negative charge, since the search stops where PBEsol shows no level of the defect's own for more electrons, so such a state isn't ruled out.", "A shallow level's depth isn't the hybrid's own, since the model takes its mass and permittivity from the study in r²SCAN. HSE06 often makes so wide a gap too narrow, by a few tenths of an eV or, in the widest, by over 2 eV, so levels may lie further from one edge or both than is given, and one just inside the true gap may be missed.", "Another form of this crystal is 1 meV per atom lower, so this one may be unstable to a distortion that this supercell can't hold."]}, "run_times": {"this_property": ["Our DFT code, r²SCAN single point (19 atoms, 48 k-points): 17 s on 4 vCPUs (AMD EPYC).", "Our DFT code, HSE06 single point with band energies (19 atoms, 48 k-points, bands at 1 k-point): 2.6 min on 16 vCPUs (AMD EPYC).", "Our DFT code, r²SCAN single point with band energies (19 atoms, 100 k-points, bands at 4 k-points): 13 s on 16 vCPUs (AMD EPYC).", "Our DFT code, r²SCAN DFPT Γ-point phonons, permittivity and Born charges with their ground state (19 atoms, 75 k-points, further k-points of its own for the field's response): 5.1 min on 16 vCPUs (AMD EPYC).", "pydefect, finite-size charge corrections, 19 runs: 2 s each on 4 vCPUs, summing to 38 s.", "Its runs, timed or not, include those on the perfect crystal, and the semilocal search for the defect's structures."]}}